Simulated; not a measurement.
{"formula": "MnGeO", "space_group": "Pmn2_1", "property": "relaxed structure and formation energy", "method": {"name": "r²SCAN", "program": "dft", "known_error": "On oxides and halides in our tests, it missed measured formation enthalpies by 0.07 eV per atom and volumes by 1% on average. Its competing phases and elements may have used any of our builds. Put on one zero, their energies agreed within 0.13 meV per atom in nine of ten, but about one magnetic run in fifty ended in another state."}, "notes": ["A learned potential took the relaxation's first steps, and DFT finished it. No distortion of lower symmetry was looked for, except any that an order of spins or orbitals brings, so the crystal may be unstable against one.", "The hull is built from a list of measured and predicted phases of these elements, in the same method. Most of those were relaxed by a learned potential and then loosely by DFT, which in a few left the potential's cell as it was.", "In our tests the cohesive energies of 22 transition metals missed by 0.4 eV per atom on average, and a compound carries its elements' errors in proportion.", "The states at the Fermi level are averaged over about 0.1 eV.", "Without a U, r²SCAN can turn an insulating oxide or halide with moments into a metal.", "r²SCAN can give a metal moments that are too large, or that the real one lacks, and can choose the wrong order.", "r²SCAN's large moments on Mn made several metals' volumes over 5% too large in our tests."], "caution": "Some of these results are doubtful; see the notes after them.", "values": {"formation_energy_eV_per_atom": -0.996, "energy_above_hull_meV_per_atom": 278, "cohesive_energy_eV_per_atom": 4.31, "band_gap_eV": 0.0, "states_at_fermi_level_per_eV_per_atom": 0.19, "unenhanced_sommerfeld_coefficient_mJ_per_K2_per_mol_of_atoms": 0.46, "density_g_per_cm3": 5.74, "volume_Å3_per_atom": 13.84, "magnetic_order": "ferromagnetic", "kind_of_order_is_decided_in_this_method": false, "net_moment_μB_per_formula_unit": 3.97, "dimensions_of_bonding": 3, "is_polar": true, "nearest_neighbours_Å": {"Ge–O": 1.93, "Mn–O": 2.08}, "neighbours": {"Mn": "3 O at 2.08 Å, 3 Ge (2 at 2.64 and 1 at 2.67 Å) and 2 Mn at 3.05 Å", "Ge": "1 O at 1.93 Å and 3 Mn (2 at 2.64 and 1 at 2.67 Å)", "O": "1 Ge at 1.93 Å and 3 Mn at 2.08 Å [OGeMn₃ tetrahedron, angles 94 to 115°]"}, "shortest_distances_of_other_pairs_Å": {"Ge–Ge": 3.05}, "lowest_mixture_of_other_formulas": [{"formula": "MnO", "space_group": "I-4m2", "share_of_atoms": 0.667, "formation_energy_eV_per_atom": -1.911, "structure_is_from": "our own calculations"}, {"formula": "Ge", "share_of_atoms": 0.333}], "energy_above_that_mixture_meV_per_atom": 278}, "structure": {"cell": {"a": 3.049, "b": 5.773, "c": 4.716}, "sites": [["Mn", "2a", 0, 0.1835, 0], ["Ge", "2a", 0, 0.6395, 0.0966], ["O", "2a", 0, 0.8648, 0.7953]], "relaxed_in": "r²SCAN", "before_relaxation": {"source": "a calculated one from the Alexandria database", "space_group": "Cmc2_1", "cell": {"a": 3.033, "b": 11.716, "c": 5.096}, "sites": [["Mn", "4a", 0, 0.157, 0], ["Ge", "4a", 0, 0.4318, 0.0632], ["O", "4a", 0, 0.3157, 0.7907]]}}, "notes_on_the_results": {"notes": ["The crystal's relaxation began in space group Cmc2_1 with 6 atoms in the primitive cell, and didn't keep that symmetry.", "Through its 3 O, Mn shares corners with 6 Mn (Mn–O–Mn 94 to 115°). That count leaves out Ge.", "The formation energy is relative to antiferromagnetic δ-Mn (lower in r²SCAN than its usual form), diamond Ge and O₂ molecules.", "The MnO in the mixture lies 37 meV per atom below its usual form, which is in space group Fm-3m (COD 9006658).", "Another structure of this formula, one from Alexandria in space group Imm2, lies 3 meV per atom above the crystal, which counts as a tie, and its volume is about 3% larger.", "The magnetic order is undecided, since an order that lay near or below parallel spins in rougher runs has no final run on this structure."]}, "run_times": {"relaxation_and_ground_state": ["The learned potential PET-OMat, first guess at the structure, which DFT may not use (6 atoms): 14 s on 4 vCPUs (AMD EPYC).", "r²SCAN single point, 7 runs (6 atoms, spin-polarised): from 11 s (135 k-points) to 41 s (480 k-points, light settings) on 4 vCPUs (Intel Xeon), summing to 2.5 min.", "r²SCAN single point, 17 runs (spin-polarised): from 5 s (12 atoms, 320 k-points, light settings) to 53 s (12 atoms, 648 k-points) on 16 vCPUs, summing to 5.6 min.", "r²SCAN relaxation, 13 runs (spin-polarised): from 11 s (6 atoms, 384 k-points, 10 steps) to 68 s (12 atoms, 240 k-points, 15 steps) on 16 vCPUs, summing to 8.2 min.", "r²SCAN single point with band energies, 2 runs (6 atoms, 1,008 k-points, bands at 605 k-points, spin-polarised): 22 to 23 s each on 16 vCPUs (AMD EPYC).", "Together these used 4.1 vCPU-hours."]}}